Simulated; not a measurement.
{"formula": "SrPdPtO6", "space_group": "P312", "property": "effective masses", "method": {"name": "r²SCAN without spin–orbit coupling or phonons, as the bare bands' conductivity masses, averaged over each edge's carriers at 300 K", "program": "The DFT code and BoltzTraP2 26.3.1"}, "notes": ["A carrier's mass is the harmonic mean over directions.", "The distance to the next band is the least at one k-point, among the states within 0.1 eV of the edge.", "The moments are held in their order, which a real crystal may have lost at 300 K. Another order, even of nearly the same energy, can halve or double a heavy mass.", "Values are capped at 50 mₑ. A heavier mass is only rough, and the interpolation's noise can make it far too light.", "The remaining notes are on the crystal's structure and ground state.", "With spin–orbit coupling a gap in r²SCAN is usually too narrow, so it needn't be nearer the real one than the gap without.", "The magnetic orders were compared without spin–orbit coupling, which is strong on Pt, and can change which is lowest.", "r²SCAN can choose the wrong magnetic order, or give one to a crystal that really has none."], "caution": "Some of these results are doubtful; see the notes after them.", "values": {"electron_mass_mₑ": 3.5, "electron_masses_by_direction_mₑ": {"in the ab plane": 2.3, "along c": "over 50"}, "electron_density_of_states_mass_mₑ": 6.9, "effective_density_of_conduction_states_at_300_K_per_cm3": 4.5e+20, "distance_to_the_next_conduction_band_of_its_spin_eV": 0.0, "hole_mass_mₑ": 7.4, "hole_masses_by_direction_mₑ": {"in the ab plane": 5.3, "along c": 37}, "hole_density_of_states_mass_mₑ": 10, "effective_density_of_valence_states_at_300_K_per_cm3": 8.2e+20, "distance_to_the_next_valence_band_of_its_spin_eV": 0.09}, "structure": {"cell": {"a": 5.203, "c": 5.373}, "sites": [["Sr", "1a", 0, 0, 0], ["Pd", "1d", "1/3", "2/3", 0.5], ["Pt", "1f", "2/3", "1/3", 0.5], ["O", "6l", 0.3747, 0.0034, 0.7018]], "relaxed_in": "r²SCAN", "starting_structure": "a calculated one from the Alexandria database"}, "ground_state": {"method": "r²SCAN", "program": "dft", "energy_above_hull_meV_per_atom": 82, "magnetic_order": "antiferromagnetic"}, "notes_on_the_results": {"notes": ["Spin–orbit coupling, which is left out, takes much of r²SCAN's gap, so the real masses may be far from these, and even several times lighter.", "Electrons: 2.32 mₑ in the ab plane and 140 along c, with a harmonic mean of 3.46. Their density-of-states mass, with all bands and valleys, is 6.88 mₑ. Two bands of one spin meet at the edge, to within 5 meV.", "The gap of these bands, 0.18 eV, is well under HSE06's, 1.01, but HSE06 can overstate the gaps of such compounds, so either may be the nearer.", "The real crystal may be a metal, without these band edges.", "The magnetic cell is twice as large as the crystal's primitive cell. That folds the bands, so the next band can be the same one, brought from another wavevector.", "The remaining notes are on the crystal's structure and ground state.", "Without a U, the gap in r²SCAN of a compound with moments on an open d shell can be several times too narrow."], "on_the_method": {"known_error": "We have no test on magnets or on bands as narrow as its electrons' and holes', whose masses depend strongly on the functional, and whose real carriers often hop as small polarons."}}, "run_times": {"this_property": ["r²SCAN single point with band energies, 5 runs (18 atoms, 500 k-points, spin-polarised): from 22 s (bands at 1 k-point) to 87 s (bands at 320 k-points) on 16 vCPUs, summing to 4.5 min.", "BoltzTraP2, band interpolation and Boltzmann transport (18 atoms, 12 bands, 168 irreducible k-points): 6 s on 4 vCPUs (AMD EPYC).", "Together these used 72 vCPU-minutes."]}}